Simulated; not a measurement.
{"material": "Re(0001) on TaN(10−10) (tungsten carbide structure)", "family": "metal films on conducting carbides and nitrides", "design": {"metal": "Re(0001)", "substrate": "theta-TaN(10-10)"}, "interface": "Re(0001) on TaN(10−10) (tungsten carbide structure)", "metal_structure": "hcp", "model": "A clean film on a clean face, at 0 K. It is strained to a common cell with at least six of its atoms to a layer, and never to a smaller one or a multiple of that, even where the two lattices match, so it usually meets the face at many different sites. The work of adhesion is the work to part them, or twice the metal's surface energy if that is less. The contact angle follows from it by the Young–Dupré equation.", "method": "r²SCAN+rVV10 with PAW at 450 eV, in the DFT code. The learned potential PET-MAD searched for the face's reconstruction and the film's placing, and DFT relaxed the lowest that it found, with the ceramic's lower half held and the film's outer layers rigid. There is no dipole correction. Each material's crystal and surface energy, and an insulator's band edges, were calculated once beforehand, and aren't among this design's timed runs.", "check_against_measurements": {"summary": "The work of adhesion was compared with published wetting, mostly read at second hand (Samsonov 1980, Xiao 1996, Nicholas 1998, Frage 2002, and others). Nearly all is of liquid drops, whose works were divided by 0.78, the median ratio of the liquids' measured tensions to the calculated surface energies. Only six pairs on these crystals were scored, too few for a verdict. Changes between Ag, Cu, Co and Ni on TiN were 0.89 J/m² off, against 1.68 for predicting none. The one change of substrate was 2.7 J/m² off, against a single doubtful angle for Co on ZrN, so the least change is supported only for a change of metal. On TiN and TiC, Ag, Cu, Co and Sn came out 0.5 to 1.2 J/m² too high. Pairs that reacted in the laboratory or were disputed were left out, though some are allowed here, such as Co on TiC. The angle was not scored, and the height is unchecked. Those six are all on the rock salt structure. Two that were found later, Cu on Mo₂C and Ag on Ti₂SnC, were missed by 0.1 and 0.2 J/m². The second was calculated to wet fully, so its value is just twice silver's surface energy. The other structures are unchecked, as are films of Sb, Bi and compounds.", "properties": {"work of adhesion": {"bar": "missed, with an error in a change of 1.30 J/m² where at most 0.45 was allowed, on 4 independent changes where 8 were needed", "least_change_taken_as_resolved": "1.5 J/m²"}}}, "work_of_adhesion_J_per_m2": 3.16, "work_to_part_J_per_m2": 3.16, "work_to_part_before_sides_relax_J_per_m2": 3.74, "work_to_part_by_PET_MAD_J_per_m2": 2.45, "given_back_as_sides_relax_J_per_m2": {"film": 0.38, "ceramic": 0.2}, "contact_angle_degrees": 91, "metal_surface_energy_J_per_m2": 3.21, "ceramic_surface_energy_mean_of_both_faces_J_per_m2": 2.44, "first_layer_above_highest_ceramic_atom_angstrom": 1.93, "first_layer_to_nearest_ceramic_atom": {"Re–Ta": {"least_angstrom": 2.84, "mean_angstrom": 3.01, "film_atoms": 14, "film_atoms_near_the_least": 12, "near_means_within_angstrom": 0.35}, "Re–N": {"least_angstrom": 2.08, "mean_angstrom": 2.26, "film_atoms": 14, "film_atoms_near_the_least": 12, "near_means_within_angstrom": 0.35}}, "in_the_top_angstrom_of_a_cell_of_the_bare_face": "1 N and 1 Ta", "area_angstrom2": 92.8, "film_principal_strains": [0.0526, -0.04], "angle_as_laid_between_film_shortest_in_plane_bond_and_face_shortest_repeat_degrees": 21.4, "k_mesh": [3, 3, 1], "crystals": ["TaN is indexed in P-6m2, with a = 2.930 Å, c = 2.880 Å, as DFT relaxed it. It started from the Crystallography Open Database's entry 1538016, which PET-MAD relaxed first."], "structure_relaxed_by_PET_MAD": {"cell_angstrom": [[-8.789, 2.88, 0.0], [-5.86, -8.64, 0.0], [0.0, 0.0, 28.284]], "elements": ["Ta", "Ta", "Ta", "Ta", "Ta", "Ta", "Ta", "Ta", "Ta", "Ta", "Ta", "N", "N", "N", "N", "N", "N", "N", "N", "N", "N", "N", "Ta", "Ta", "Ta", "Ta", "Ta", "Ta", "Ta", "Ta", "Ta", "Ta", "Ta", "N", "N", "N", "N", "N", "N", "N", "N", "N", "N", "N", "Ta", "Ta", "Ta", "Ta", "Ta", "Ta", "Ta", "Ta", "Ta", "Ta", "Ta", "N", "N", "N", "N", "N", "N", "N", "N", "N", "N", "N", "Ta", "Ta", "Ta", "Ta", "Ta", "Ta", "Ta", "Ta", "Ta", "Ta", "Ta", "N", "N", "N", "N", "N", "N", "N", "N", "N", "N", "N", "Re", "Re", "Re", "Re", "Re", "Re", "Re", "Re", "Re", "Re", "Re", "Re", "Re", "Re", "Re", "Re", "Re", "Re", "Re", "Re", "Re", "Re", "Re", "Re", "Re", "Re", "Re", "Re", "Re", "Re", "Re", "Re", "Re", "Re", "Re", "Re", "Re", "Re", "Re", "Re", "Re", "Re", "Re", "Re", "Re", "Re", "Re", "Re", "Re", "Re", "Re", "Re", "Re", "Re", "Re", "Re"], "positions_angstrom": [[-7.348, -7.217, 5.958], [-4.418, 1.423, 5.958], [-7.348, 1.423, 5.958], [-4.418, -4.337, 5.958], [-7.348, -4.337, 5.958], [-10.278, -4.337, 5.958], [-13.208, -4.337, 5.958], [-1.488, -1.457, 5.958], [-4.418, -1.457, 5.958], [-7.348, -1.457, 5.958], [-10.278, -1.457, 5.958], [-5.885, -5.778, 5.5], [-8.814, -5.778, 5.5], [-11.744, -5.778, 5.5], [-2.955, -2.898, 5.5], [-5.885, -2.898, 5.5], [-8.814, -2.898, 5.5], [-11.744, -2.898, 5.5], [-0.025, -0.018, 5.5], [-2.955, -0.018, 5.5], [-5.885, -0.018, 5.5], [-8.814, -0.018, 5.5], [-5.859, -5.761, 8.303], [-8.789, -5.761, 8.303], [-11.719, -5.761, 8.303], [-2.93, -2.881, 8.303], [-5.859, -2.881, 8.303], [-8.789, -2.881, 8.303], [-11.719, -2.881, 8.303], [-8.789, 2.879, 8.303], [-2.93, -0.001, 8.303], [-5.859, -0.001, 8.303], [-8.789, -0.001, 8.303], [-7.324, -4.32, 9.175], [-10.254, -4.32, 9.175], [-13.184, -4.32, 9.175], [-4.395, -1.44, 9.175], [-7.324, -1.44, 9.175], [-10.254, -1.44, 9.175], [-4.395, -4.32, 9.175], [-7.324, -7.2, 9.175], [-4.395, 1.44, 9.175], [-7.324, 1.44, 9.175], [-1.465, -1.44, 9.175], [-7.321, -5.759, 10.87], [-10.249, -5.761, 10.866], [-13.178, -5.762, 10.852], [-4.395, -2.882, 10.85], [-7.324, -2.88, 10.865], [-10.253, -2.877, 10.85], [-4.394, -5.76, 10.856], [-1.467, 0.001, 10.851], [-4.399, -0.0, 10.867], [-7.326, -0.001, 10.871], [-10.252, 0.002, 10.854], [-5.86, -4.326, 11.718], [-8.781, -4.316, 11.699], [-11.704, -4.326, 11.668], [-2.939, -1.44, 11.663], [-5.864, -1.449, 11.696], [-8.788, -1.435, 11.712], [-2.93, -4.32, 11.69], [-5.853, -7.204, 11.674], [-8.792, -7.203, 11.706], [-5.854, 1.437, 11.708], [-8.788, 1.439, 11.674], [-5.85, -5.783, 13.44], [-8.798, -5.759, 13.429], [-11.72, -5.75, 13.447], [-2.946, -2.878, 13.408], [-5.852, -2.899, 13.449], [-8.796, -2.862, 13.431], [-11.696, -2.881, 13.399], [-8.786, 2.886, 13.415], [-2.924, -0.004, 13.446], [-5.857, -0.006, 13.434], [-8.801, 0.024, 13.453], [-7.371, -4.321, 14.254], [-10.216, -4.256, 14.092], [-13.127, -4.296, 14.021], [-4.42, -1.495, 14.06], [-7.295, -1.462, 14.195], [-10.281, -1.394, 14.178], [-4.37, -4.374, 14.2], [-7.29, -7.215, 14.098], [-4.399, 1.437, 14.241], [-7.355, 1.462, 14.082], [-1.511, -1.452, 13.997], [-13.729, -6.82, 16.099], [-16.417, -7.3, 16.062], [-17.523, -10.07, 15.908], [-18.686, -12.853, 16.092], [-18.255, -5.28, 16.238], [-19.147, -7.866, 16.092], [-20.103, -10.55, 16.18], [-15.524, -4.688, 16.127], [-21.009, -6.028, 16.359], [-21.954, -8.577, 15.91], [-22.806, -11.13, 16.228], [-23.749, -6.661, 16.309], [-24.766, -9.379, 16.141], [-19.794, -3.321, 16.23], [-13.933, -5.183, 18.306], [-16.642, -5.807, 18.282], [-17.68, -8.471, 18.192], [-18.748, -11.154, 18.256], [-18.282, -3.705, 18.355], [-19.366, -6.438, 18.327], [-20.428, -9.051, 18.269], [-21.438, -11.76, 18.315], [-21.04, -4.325, 18.323], [-22.152, -7.099, 18.372], [-23.162, -9.674, 18.294], [-14.963, -7.827, 18.28], [-16.107, -10.565, 18.351], [-25.883, -10.323, 18.323], [-13.764, -6.763, 20.559], [-16.485, -7.38, 20.559], [-17.531, -10.054, 20.559], [-18.577, -12.729, 20.559], [-18.159, -5.323, 20.559], [-19.205, -7.997, 20.559], [-20.252, -10.672, 20.559], [-15.438, -4.706, 20.559], [-20.879, -5.94, 20.559], [-21.926, -8.614, 20.559], [-22.972, -11.289, 20.559], [-23.6, -6.557, 20.559], [-24.646, -9.232, 20.559], [-19.833, -3.266, 20.559], [-13.973, -5.186, 22.784], [-16.694, -5.803, 22.784], [-17.74, -8.477, 22.784], [-18.787, -11.152, 22.784], [-18.368, -3.746, 22.784], [-19.414, -6.42, 22.784], [-20.461, -9.094, 22.784], [-21.507, -11.769, 22.784], [-21.089, -4.363, 22.784], [-22.135, -7.037, 22.784], [-23.181, -9.712, 22.784], [-15.02, -7.86, 22.784], [-16.066, -10.534, 22.784], [-25.902, -10.329, 22.784]]}, "structure_relaxed_by_DFT": {"cell_angstrom": [[-8.789, 2.88, 0.0], [-5.86, -8.64, 0.0], [0.0, 0.0, 28.284]], "elements": ["Ta", "Ta", "Ta", "Ta", "Ta", "Ta", "Ta", "Ta", "Ta", "Ta", "Ta", "N", "N", "N", "N", "N", "N", "N", "N", "N", "N", "N", "Ta", "Ta", "Ta", "Ta", "Ta", "Ta", "Ta", "Ta", "Ta", "Ta", "Ta", "N", "N", "N", "N", "N", "N", "N", "N", "N", "N", "N", "Ta", "Ta", "Ta", "Ta", "Ta", "Ta", "Ta", "Ta", "Ta", "Ta", "Ta", "N", "N", "N", "N", "N", "N", "N", "N", "N", "N", "N", "Ta", "Ta", "Ta", "Ta", "Ta", "Ta", "Ta", "Ta", "Ta", "Ta", "Ta", "N", "N", "N", "N", "N", "N", "N", "N", "N", "N", "N", "Re", "Re", "Re", "Re", "Re", "Re", "Re", "Re", "Re", "Re", "Re", "Re", "Re", "Re", "Re", "Re", "Re", "Re", "Re", "Re", "Re", "Re", "Re", "Re", "Re", "Re", "Re", "Re", "Re", "Re", "Re", "Re", "Re", "Re", "Re", "Re", "Re", "Re", "Re", "Re", "Re", "Re", "Re", "Re", "Re", "Re", "Re", "Re", "Re", "Re", "Re", "Re", "Re", "Re", "Re", "Re"], "positions_angstrom": [[-7.348, -7.217, 5.958], [-4.418, 1.423, 5.958], [-7.348, 1.423, 5.958], [-4.418, -4.337, 5.958], [-7.348, -4.337, 5.958], [-10.278, -4.337, 5.958], [-13.208, -4.337, 5.958], [-1.488, -1.457, 5.958], [-4.418, -1.457, 5.958], [-7.348, -1.457, 5.958], [-10.278, -1.457, 5.958], [-5.885, -5.778, 5.5], [-8.814, -5.778, 5.5], [-11.744, -5.778, 5.5], [-2.955, -2.898, 5.5], [-5.885, -2.898, 5.5], [-8.814, -2.898, 5.5], [-11.744, -2.898, 5.5], [-0.025, -0.018, 5.5], [-2.955, -0.018, 5.5], [-5.885, -0.018, 5.5], [-8.814, -0.018, 5.5], [-5.859, -5.761, 8.303], [-8.789, -5.761, 8.303], [-11.719, -5.761, 8.303], [-2.93, -2.881, 8.303], [-5.859, -2.881, 8.303], [-8.789, -2.881, 8.303], [-11.719, -2.881, 8.303], [-8.789, 2.879, 8.303], [-2.93, -0.001, 8.303], [-5.859, -0.001, 8.303], [-8.789, -0.001, 8.303], [-7.324, -4.32, 9.175], [-10.254, -4.32, 9.175], [-13.184, -4.32, 9.175], [-4.395, -1.44, 9.175], [-7.324, -1.44, 9.175], [-10.254, -1.44, 9.175], [-4.395, -4.32, 9.175], [-7.324, -7.2, 9.175], [-4.395, 1.44, 9.175], [-7.324, 1.44, 9.175], [-1.465, -1.44, 9.175], [-7.324, -5.758, 10.868], [-10.255, -5.76, 10.862], [-13.182, -5.76, 10.851], [-4.398, -2.88, 10.849], [-7.325, -2.879, 10.862], [-10.253, -2.877, 10.848], [-4.398, -5.759, 10.854], [-1.468, 0.002, 10.851], [-4.398, 0.001, 10.863], [-7.324, -0.0, 10.868], [-10.251, 0.001, 10.853], [-5.863, -4.328, 11.728], [-8.786, -4.314, 11.713], [-11.712, -4.321, 11.677], [-2.936, -1.437, 11.675], [-5.863, -1.439, 11.713], [-8.787, -1.431, 11.726], [-2.931, -4.319, 11.689], [-5.858, -7.198, 11.69], [-8.793, -7.198, 11.722], [-5.857, 1.436, 11.72], [-8.791, 1.44, 11.688], [-5.862, -5.779, 13.44], [-8.82, -5.758, 13.432], [-11.725, -5.74, 13.426], [-2.933, -2.869, 13.378], [-5.839, -2.887, 13.421], [-8.801, -2.864, 13.419], [-11.707, -2.884, 13.375], [-8.781, 2.887, 13.391], [-2.906, -0.01, 13.427], [-5.835, 0.004, 13.444], [-8.794, 0.03, 13.442], [-7.387, -4.316, 14.192], [-10.234, -4.246, 14.061], [-13.144, -4.296, 14.023], [-4.401, -1.499, 14.047], [-7.286, -1.445, 14.173], [-10.288, -1.397, 14.155], [-4.366, -4.371, 14.172], [-7.284, -7.226, 14.083], [-4.403, 1.439, 14.197], [-7.367, 1.466, 14.056], [-1.499, -1.458, 14.008], [-13.684, -6.892, 16.089], [-16.393, -7.35, 16.072], [-17.517, -10.086, 15.884], [-18.646, -12.902, 16.069], [-18.21, -5.298, 16.224], [-19.128, -7.88, 16.07], [-20.048, -10.562, 16.236], [-15.507, -4.71, 16.114], [-21.0, -6.091, 16.342], [-21.922, -8.61, 15.873], [-22.732, -11.14, 16.182], [-23.758, -6.741, 16.324], [-24.746, -9.438, 16.136], [-19.768, -3.374, 16.186], [-13.87, -5.213, 18.247], [-16.574, -5.842, 18.248], [-17.637, -8.491, 18.184], [-18.693, -11.199, 18.235], [-18.216, -3.732, 18.302], [-19.291, -6.449, 18.304], [-20.382, -9.076, 18.259], [-21.392, -11.798, 18.297], [-20.983, -4.362, 18.308], [-22.098, -7.134, 18.345], [-23.122, -9.71, 18.233], [-14.906, -7.871, 18.266], [-16.074, -10.591, 18.302], [-25.81, -10.36, 18.295], [-13.757, -6.808, 20.531], [-16.478, -7.425, 20.531], [-17.524, -10.099, 20.531], [-18.57, -12.773, 20.531], [-18.152, -5.368, 20.531], [-19.198, -8.042, 20.531], [-20.245, -10.716, 20.531], [-15.431, -4.75, 20.531], [-20.872, -5.985, 20.531], [-21.919, -8.659, 20.531], [-22.965, -11.333, 20.531], [-23.593, -6.602, 20.531], [-24.639, -9.276, 20.531], [-19.826, -3.31, 20.531], [-13.967, -5.23, 22.756], [-16.687, -5.848, 22.756], [-17.734, -8.522, 22.756], [-18.78, -11.196, 22.756], [-18.361, -3.79, 22.756], [-19.408, -6.465, 22.756], [-20.454, -9.139, 22.756], [-21.5, -11.813, 22.756], [-21.082, -4.408, 22.756], [-22.128, -7.082, 22.756], [-23.175, -9.756, 22.756], [-15.013, -7.905, 22.756], [-16.059, -10.579, 22.756], [-25.895, -10.373, 22.756]]}, "run_times": ["search of a film's placings with PET-MAD (144 atoms): 94 s on 16 vCPUs (AMD EPYC).", "r²SCAN+rVV10 relaxation of a slab, 5 runs (56 to 144 atoms): 47 to 698 s each on 16 vCPUs (AMD EPYC, Intel Xeon)."]}